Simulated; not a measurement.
{"title": "On fluorinated monoclinic ZrO₂(-111), with 18.0 F per nm², one Zr atom takes 1 acac in exchange for the surface's halide", "sort": "ligand exchange", "process": "A model of a step in thermal atomic layer etching. Materials and reagents are varied systematically, so this pair needn't be a known or workable etch.", "surface": "fluorinated monoclinic ZrO₂(-111), with 18.0 F per nm². The reacting atom is one of the top Zr atoms, chosen for its bonds to F. As prepared it has 5 F and 3 O as neighbours, of which 1 F is terminal. But the starting surface here is a rebuilt form that a search found, 0.85 eV below the prepared one in r²SCAN+rVV10, in which the Zr atom has already come out onto the surface, 6.4 Å from its site, and has 6 F as neighbours. An O and an F have also traded sites 8 Å from that atom, which gives 0.2 eV of that gain.", "notation": "Each energy is that of its equation's right side less the left, so it's negative where energy is released. What isn't in square brackets is a gas. acac is acetylacetonate.", "series": [{"series": "On fluorides and fluorinated surfaces, a metal atom takes 1 acac in exchange for the surface's halide", "what_changes": "the surface", "here": "fluorinated monoclinic ZrO₂(-111), with 18.0 F per nm²"}, {"series": "On fluorinated monoclinic ZrO₂(-111), with 18.0 F per nm², one Zr atom takes 1 of an anionic ligand in exchange for the surface's halide", "what_changes": "the ligand", "here": "acac"}, {"series": "On fluorinated monoclinic ZrO₂(-111), with 18.0 F per nm², one Zr atom takes one acac after another", "what_changes": "their number", "here": 1}], "method": {"slab": "The slab was cut from the bulk crystal, with 3 trilayers, of which the lowest is held. Some of the top layer's O were each exchanged for two F, at places that were sought with the learned potential PET-MAD and ranked in r²SCAN+rVV10. That layer is an oxyfluoride, with about a quarter of the F below the surface. Its back has the same ending, which is held too. For this record DFT relaxed all but the 48 held atoms of the slab's 132 (Zr₃₆O₄₈F₄₈), in a periodic cell of 11.97 by 12.18 Å at 114° (1.33 nm²) that is 30 Å high.", "dft": "Plane-wave PAW DFT in our DFT code, with a cutoff of 570 eV (around which the plane waves fade out), the Γ point alone, Gaussian smearing of 0.02 eV and a dipole correction. Each gas is one molecule in a box, at the same cutoff. Structures were converged on r²SCAN+rVV10's own forces, to 0.03 eV/Å unless a doubt says otherwise, by our optimiser, in which a learned potential only chooses the next point. Each energy is then a single point with a search for lower electronic states, magnetic ones included. The values in HSE06-D3(BJ), rev-vdW-DF2, RPBE and ωB97M-V are such single points on r²SCAN+rVV10's structures, and not those methods' own minima or saddles. RPBE has no dispersion term, so can put a state that dispersion binds, as it does a large adsorbed molecule, far too high.", "search": "Each changed surface was searched with the potential PET-MAD-S 1.6, learned from r²SCAN without spin, with D3(BJ) added, in 528 to 768 relaxations from random starts, short hot dynamics, ligands placed anew and hops of anions. Only forms in which every ligand is whole and bonded to the reacting atom, and no other metal atom has moved by over 1.6 Å, were counted. Those counts include a deeper search, from new starts and with more moves of anions, for the starting surface, the surface with 1 acac on its Zr atom and 1 F fewer and the surface without its Zr atom and 4 F. The prepared surface stays the start unless DFT puts another form over 0.1 eV lower. A further search began from a form of the state before that DFT had relaxed. The vacancy was also searched without the limit on moves, which found nothing over 0.1 eV below the given form. More starts were then made from these states' forms and their relatives' (with other ligands, or more or fewer, on this slab or a like one), and most were first relaxed and ranked with a second learned potential. Such a start led DFT to the given form of [the starting surface], [the surface with 1 acac on its Zr atom and 1 F fewer] and [the surface without its Zr atom and 4 F]. This record's counts and times leave out that ranking, and the starts that weren't kept. Molecules' shapes and spins were searched with the learned potential OrbMol-v2. DFT relaxed the lowest one or few of each, and its own lowest is given. A lower form may exist."}, "known_errors": ["This sort missed our check against the temperatures at which chlorosilanes and TiCl₄ begin to etch fluoride powders, which tests only an order. Over 17 cases, the energy of an atom's whole removal from one flat face in r²SCAN+rVV10 put 28 of 38 like pairs (74%) in the measured order, where the mark was 75% and chance gives 50%. Those cases rest on seven slabs, and no other ligand or sort of surface was tested.", "A search with twice the effort and another seed led DFT to a form of one of the changed surfaces over 0.1 eV lower in 11 of 46 repeated cases (by up to 1.33 eV). Those repeats were made without any deeper search. On halides, slabs with 1.5 to 2.1 times the atoms changed 12 cases' energies by 0.076 eV on average (2.1% of their mean size), and by at most 0.22. VASP, on the same structures and where it found the same total moments, changed 26 cases' energies by 0.035 eV on average (1.3% of their mean size), and by at most 0.18. A finer k-mesh changed 24 cases' energies by 0.007 eV on average (0.2% of their mean size), and by at most 0.08.", "With two or more ligands on the atom, one search alone can miss a far lower form. ", "Molecules and crystals passed our check of the changes between like cases, against measured or tabulated enthalpies, which include the vibrations that these energies lack. r²SCAN+rVV10's mean errors, with their shares of the enthalpies' mean size, were 0.17 eV (5%) for 19 sublimations of halides, 0.10 eV (9%) for 13 gaseous dimers and adducts, 0.31 eV (33%) for 9 gas reactions that each exchange two to four F for Cl (half of it from InF₃ alone) and 0.33 eV (35%) for 4 reactions that form gaseous acetylacetonates. In the first two groups its values mostly lie above the enthalpies. On r²SCAN+rVV10's structures the four shares were 4, 8, 50 and 52% in HSE06-D3(BJ); 11, 10, 39 and 46% in rev-vdW-DF2; 43, 42, 41 and 53% in RPBE; 4, 5, 35 and 24% in ωB97M-V.", "Energies are electronic ones, extrapolated to no smearing, with no zero-point, thermal or entropy terms and no spin–orbit coupling. They hold for this slab and coverage, and the slab's size wasn't varied for this case.", "These are differences between minima. No barrier was calculated, nor any decomposition of the ligands, and each gas is the one written molecule, though some would condense or form larger ones."], "values": [{"quantity": "energy to take up the last ligand from its acid", "definition": "[the starting surface] + Hacac → [the surface with 1 acac on its Zr atom and 1 F fewer] + HF", "eV": {"r²SCAN+rVV10": -0.98, "HSE06-D3(BJ)": -1.06, "rev-vdW-DF2": -0.7, "RPBE": 0.63, "ωB97M-V": -1.14}, "agreement": "The 4 methods with dispersion agree on the sign, and span 0.44 eV, or 45% of r²SCAN+rVV10's value. RPBE, without dispersion, has the opposite sign to r²SCAN+rVV10."}, {"quantity": "energy for the atom to leave with its ligands", "definition": "[the surface with 1 acac on its Zr atom and 1 F fewer] → [the surface without its Zr atom and 4 F] + ZrF₃(acac)", "eV": {"r²SCAN+rVV10": 3.41, "HSE06-D3(BJ)": 3.3, "rev-vdW-DF2": 2.68, "RPBE": 0.37, "ωB97M-V": 3.55}, "agreement": "The 4 methods with dispersion agree on the sign, and span 0.87 eV, or 26% of r²SCAN+rVV10's value. RPBE, without dispersion, has the same sign as r²SCAN+rVV10."}, {"quantity": "energy for the atom to leave as its plain halide", "definition": "[the starting surface] → [the surface without its Zr atom and 4 F] + ZrF₄", "eV": {"r²SCAN+rVV10": 2.66, "HSE06-D3(BJ)": 2.46, "rev-vdW-DF2": 2.09, "RPBE": 0.89, "ωB97M-V": 2.71}, "agreement": "The 4 methods with dispersion agree on the sign, and span 0.62 eV, or 23% of r²SCAN+rVV10's value. RPBE, without dispersion, has the same sign as r²SCAN+rVV10."}, {"quantity": "energy of the whole removal from this site", "definition": "[the starting surface] + Hacac → [the surface without its Zr atom and 4 F] + ZrF₃(acac) + HF", "eV": {"r²SCAN+rVV10": 2.43, "HSE06-D3(BJ)": 2.23, "rev-vdW-DF2": 1.98, "RPBE": 0.99, "ωB97M-V": 2.4}, "agreement": "The 4 methods with dispersion agree on the sign, and span 0.45 eV, or 19% of r²SCAN+rVV10's value. RPBE, without dispersion, has the same sign as r²SCAN+rVV10."}, {"quantity": "energy to take up the last ligand from another reagent", "definition": "[the starting surface] + Sn(acac)₂ → [the surface with 1 acac on its Zr atom and 1 F fewer] + SnF(acac)", "eV": {"r²SCAN+rVV10": -1.21, "HSE06-D3(BJ)": -1.29, "rev-vdW-DF2": -0.96, "RPBE": 0.06, "ωB97M-V": -1.29}, "agreement": "The 4 methods with dispersion agree on the sign, and span 0.33 eV, or 27% of r²SCAN+rVV10's value. RPBE, without dispersion, has the opposite sign to r²SCAN+rVV10."}, {"quantity": "energy of the whole removal from this site by that reagent", "definition": "[the starting surface] + Sn(acac)₂ → [the surface without its Zr atom and 4 F] + ZrF₃(acac) + SnF(acac)", "eV": {"r²SCAN+rVV10": 2.2, "HSE06-D3(BJ)": 2.0, "rev-vdW-DF2": 1.71, "RPBE": 0.43, "ωB97M-V": 2.26}, "agreement": "The 4 methods with dispersion agree on the sign, and span 0.55 eV, or 25% of r²SCAN+rVV10's value. RPBE, without dispersion, has the same sign as r²SCAN+rVV10."}], "notes": ["With 1 acac, 1 of the surface's own O has changed site. That state's energy includes this, on which the methods can differ much."], "states": {"about": "All of these are r²SCAN+rVV10's, unless a key names another method. An atom's number is its place in the cell, and a bonded neighbour is any atom within about 1.3 times the sum of the covalent radii. A slab's gap and edges are those of the whole thin slab at its k-points, surface states and underside included, so they aren't the material's own. Where a molecule has no bound empty level, its LUMO is a state of its box. The dipole is the whole cell's, and is positive where its positive end is on top. Numbers differ from state to state. Positions are those of the reacting atom, its ligands and their bonded neighbours, or of the atoms around a vacancy, with the vacuum along +z.", "each": [{"state": "the starting surface", "formula": "Zr₃₆O₄₈F₄₈", "other_starts_relaxed_by_dft_lie_higher_by_eV": [0.19, 0.33, 0.33, 0.37, 0.37, 0.43, 0.43, 0.85], "bonded_neighbours_Å": {"Zr112": "F128 1.89, F131 1.89, F95 1.90, F124 2.22, F130 2.22, F127 2.24"}, "bonds_that_tie_it_to_the_surface_Å": {"Zr112": [2.22, 2.22, 2.24]}, "bader_charges_e": {"Zr112": 2.82}, "gap_eV": {"r²SCAN+rVV10": 4.6, "HSE06-D3(BJ)": 5.74}, "band_edges_from_the_vacuum_eV": {"r²SCAN+rVV10": {"highest_filled": -9.79, "lowest_empty": -5.18}, "HSE06-D3(BJ)": {"highest_filled": -10.65, "lowest_empty": -4.91}}, "dipole_e_Å": -0.2, "positions_Å": "F95 0.27 -3.77 18.82; Zr112 -0.48 -2.16 18.16; F124 -1.20 -0.70 16.65; F127 0.88 -2.41 16.40; F128 -1.99 -1.82 19.26; F130 -1.85 -3.40 16.92; F131 0.73 -0.84 18.77"}, {"state": "the surface with 1 acac on its Zr atom and 1 F fewer", "formula": "Zr₃₆C₅H₇O₅₀F₄₇", "other_starts_relaxed_by_dft_lie_higher_by_eV": [0.27, 0.33, 0.4, 0.45, 0.97, 1.38, 1.44, 1.5, 1.52], "bonded_neighbours_Å": {"Zr111": "F130 1.89, F123 2.09, F129 2.10, F126 2.17, O132 2.03, O138 2.05"}, "bonds_that_tie_it_to_the_surface_Å": {"Zr111": [2.09, 2.1, 2.17]}, "ligands'_bonds_to_metal_atoms_Å": ["acac: O132–Zr111 2.03, O138–Zr111 2.05"], "rise_from_its_starting_place_Å": -0.11, "bader_charges_e": {"Zr111": 2.81, "O132": -1.22, "O138": -1.23, "sum over the ligands": -0.49}, "gap_eV": {"r²SCAN+rVV10": 3.6, "HSE06-D3(BJ)": 4.42}, "band_edges_from_the_vacuum_eV": {"r²SCAN+rVV10": {"highest_filled": -7.16, "lowest_empty": -3.56}, "HSE06-D3(BJ)": {"highest_filled": -7.66, "lowest_empty": -3.24}}, "dipole_e_Å": 1.09, "positions_Å": "Zr111 -0.50 -1.96 18.05; F123 -1.20 -0.56 16.65; F126 0.85 -2.37 16.40; F129 -1.73 -3.28 16.99; F130 -1.78 -1.86 19.43; O132 0.96 -3.03 18.96; C133 2.24 -2.80 19.04; C134 3.09 -4.00 19.23; C135 2.77 -1.52 18.96; C136 1.99 -0.36 18.83; C137 2.57 1.00 18.95; O138 0.72 -0.41 18.64; H139 4.15 -3.74 19.30; H140 2.94 -4.68 18.39; H141 2.77 -4.53 20.12; H142 3.84 -1.40 19.06; H143 2.31 1.57 18.05; H144 3.64 1.00 19.09; H145 2.07 1.51 19.79"}, {"state": "Hacac", "formula": "C₅H₈O₂", "bonded_neighbours_Å": {"H1": "O8 1.03"}, "bader_charges_e": {"H1": 0.65, "O8": -1.2}}, {"state": "HF", "formula": "HF", "bonded_neighbours_Å": {"H1": "F2 0.92"}, "bader_charges_e": {"H1": 0.72, "F2": -0.72}}, {"state": "the surface without its Zr atom and 4 F", "formula": "Zr₃₅O₄₈F₄₄", "other_starts_relaxed_by_dft_lie_higher_by_eV": [0.06, 0.09, 0.1, 0.12, 0.15, 1.17, 1.21, 1.3, 1.33, 1.37], "bonded_neighbours_Å": {"F123": "Zr105 1.89", "F126": "Zr111 1.89", "F121": "Zr102 1.89", "Zr105": "F123 1.89, F99 2.23, O92 2.12, O109 2.15, O89 2.19, O86 2.23, O79 2.25", "F124": "Zr106 1.90", "Zr112": "F127 1.88, F117 2.12, F100 2.24, F114 2.41, O85 2.06, O109 2.15, O89 2.16", "Zr106": "F124 1.90, F119 2.19, O88 2.11, O108 2.13, O85 2.16, O91 2.25, O80 2.30"}, "gap_eV": {"r²SCAN+rVV10": 4.55, "HSE06-D3(BJ)": 5.69}, "dipole_e_Å": 0.01, "positions_Å": "Zr105 8.45 9.46 14.56; Zr106 14.61 13.20 14.60; Zr112 11.37 10.92 15.24; F121 5.50 10.90 16.69; F123 8.24 9.57 16.44; F124 14.81 12.93 16.47; F126 4.81 7.33 17.01"}, {"state": "ZrF₃(acac)", "formula": "ZrC₅H₇O₂F₃", "other_starts_relaxed_by_dft_lie_higher_by_eV": [0.0], "bonded_neighbours_Å": {"Zr1": "F3 1.91, F4 1.91, F2 1.92, O11 2.10, O5 2.15"}, "bader_charges_e": {"Zr1": 2.76, "F2": -0.71, "F3": -0.7, "F4": -0.7, "O5": -1.25, "O11": -1.25}, "homo_lumo_gap_eV": {"r²SCAN+rVV10": 3.85, "HSE06-D3(BJ)": 4.67}, "positions_Å": "Zr1 7.02 9.44 8.61; F2 5.69 10.17 9.78; F3 7.22 10.89 7.39; F4 6.06 7.94 7.93; O5 8.85 8.58 7.85; C6 9.98 8.24 8.32; C7 10.96 7.68 7.35; C8 10.31 8.38 9.68; C9 9.42 8.90 10.62; C10 9.80 9.02 12.05; O11 8.23 9.29 10.33; H12 11.14 8.41 6.56; H13 10.53 6.80 6.88; H14 11.91 7.42 7.82; H15 11.29 8.07 10.01; H16 9.09 8.46 12.66; H17 9.71 10.07 12.35; H18 10.81 8.67 12.25"}, {"state": "ZrF₄", "formula": "ZrF₄", "bonded_neighbours_Å": {"Zr1": "F5 1.90, F3 1.90, F2 1.90, F4 1.90"}, "bader_charges_e": {"Zr1": 2.75, "F5": -0.69}}, {"state": "Sn(acac)₂", "formula": "SnC₁₀H₁₄O₄", "bonded_neighbours_Å": {"Sn1": "O8 2.15, O22 2.15, O2 2.26, O16 2.26"}, "bader_charges_e": {"Sn1": 1.45, "O22": -1.25}}, {"state": "SnF(acac)", "formula": "SnC₅H₇O₂F", "bonded_neighbours_Å": {"Sn1": "F2 1.96, O9 2.13, O3 2.13"}, "bader_charges_e": {"Sn1": 1.44, "F2": -0.76, "O9": -1.25}}]}, "run_times": ["r²SCAN+rVV10 relaxation in our DFT code, with the learned potential PET-MAD choosing the steps, 40 runs (127 to 145 atoms): 41 to 312 s each on 16 vCPUs (AMD EPYC, AMD EPYC 9755, Intel Xeon).", "r²SCAN+rVV10 single point in our DFT code, with a search for lower electronic states, 40 runs (127 to 145 atoms): 79 to 359 s each on 16 vCPUs (AMD EPYC, AMD EPYC 9755, Intel Xeon).", "search for low forms with the learned potential PET-MAD and D3(BJ), 9 runs (127 to 145 atoms): 1,412 to 5,855 s each on 16 vCPUs (AMD EPYC, Intel Xeon).", "search for low forms with the learned potential PET-MAD and D3(BJ), 2 runs (132 atoms): 2,909 to 4,368 s each on 32 vCPUs (AMD EPYC, Intel Xeon).", "rev-vdW-DF2 single point in our DFT code, with a search for lower electronic states, 4 runs (127 to 145 atoms): 92 to 159 s each on 16 vCPUs (AMD EPYC 9755).", "RPBE single point in our DFT code, with a search for lower electronic states, 4 runs (127 to 145 atoms): 79 to 129 s each on 16 vCPUs (AMD EPYC 9755).", "HSE06-D3(BJ) single point in our DFT code, with a search for lower electronic states, 4 runs (127 to 145 atoms): 18 to 27 s each on one H100.", "ωB97M-V single point in our DFT code, with a search for lower electronic states, 4 runs (127 to 145 atoms): 46 to 57 s each on one H100.", "search for a molecule's low forms with the learned potential OrbMol-v2, 6 runs (2 to 29 atoms): 13 to 932 s each on 8 vCPUs (AMD EPYC, Intel Xeon).", "r²SCAN+rVV10 relaxation of a molecule in our DFT code, with the learned potential OrbMol-v2 choosing the steps, 7 runs (2 to 29 atoms): 12 to 823 s each on 16 vCPUs (AMD EPYC).", "r²SCAN+rVV10 single point of a molecule in our DFT code, with a search for lower electronic states, 4 runs (2 to 16 atoms): 32 to 53 s each on 8 vCPUs (AMD EPYC).", "rev-vdW-DF2 single point of a molecule in our DFT code, with a search for lower electronic states, 4 runs (2 to 16 atoms): 18 to 34 s each on 8 vCPUs (AMD EPYC).", "RPBE single point of a molecule in our DFT code, with a search for lower electronic states, 4 runs (2 to 16 atoms): 9 to 20 s each on 8 vCPUs (AMD EPYC).", "HSE06-D3(BJ) single point of a molecule in our DFT code, with a search for lower electronic states, 4 runs (5 to 29 atoms): 12 to 19 s each on one H200.", "ωB97M-V single point of a molecule in our DFT code, with a search for lower electronic states, 4 runs (5 to 29 atoms): 14 to 29 s each on one H200.", "HSE06-D3(BJ) single point of a molecule in our DFT code, with a search for lower electronic states (2 atoms): 19 s on 8 vCPUs (AMD EPYC).", "ωB97M-V single point of a molecule in our DFT code, with a search for lower electronic states (2 atoms): 66 s on 8 vCPUs (AMD EPYC).", "r²SCAN+rVV10 single point of a molecule in our DFT code, with a search for lower electronic states, 3 runs (18 to 29 atoms): 46 to 47 s each on 16 vCPUs (AMD EPYC).", "rev-vdW-DF2 single point of a molecule in our DFT code, with a search for lower electronic states, 2 runs (18 to 29 atoms): 32 to 42 s each on 16 vCPUs (AMD EPYC).", "RPBE single point of a molecule in our DFT code, with a search for lower electronic states, 2 runs (18 to 29 atoms): 17 to 20 s each on 16 vCPUs (AMD EPYC).", "HSE06-D3(BJ) single point of a molecule in our DFT code, with a search for lower electronic states (18 atoms): 13 s on one H100.", "ωB97M-V single point of a molecule in our DFT code, with a search for lower electronic states (18 atoms): 23 s on one H100."]}